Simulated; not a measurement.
{"step": "CH3CO* + O* → CH2CO* + OH*", "face": "Ru(10-15)", "about": "Part of a network of reactions for the thermal atomic layer deposition of Ru on itself. The slab was cut from the crystal at rev-vdW-DF2's lattice (a = 2.711, c = 4.276 Å), and is 7.2 Å thick, with its lowest 50% of atoms held. It has narrow (0001) terraces, between steps of both close-packed sorts. In rev-vdW-DF2's tests of this slab with Cl, CO and an adatom, a finer k-mesh than the energies' moved an energy of adsorption by up to 0.01 eV (0.6%), a wider cell (where the site was the same) by 0.01 eV (0.6%), and more held layers by 0.13 eV (7.0%), where the percentages are of those energies' mean size.", "method": "Plane-wave PAW DFT in our DFT code. rev-vdW-DF2 made the structures and vibrations, from starts that learned potentials proposed, and r²SCAN+rVV10, optB88-vdW and RPBE are single points on those structures. optB88-vdW is close kin to rev-vdW-DF2, so their agreement shows little, and RPBE has no dispersion, so it binds large fragments too weakly. A star marks what is adsorbed. Each fragment is alone in its cell on a clean face, where a film that grows is crowded and rough. Energies are electronic, with no zero-point energy unless they say so. The slab is Ru80, with its lowest 40 atoms held, in a cell of 1.35 nm² by 25 Å, with a dipole correction. Its k-mesh is 2×2 shifted for structures and 3×3 for energies, which are extrapolated from a Gaussian smearing of 0.2 eV. Each energy had a search for lower electronic states. rev-vdW-DF2's also tested for a magnet, and the other methods have spin only where it found one. Wavenumbers are with the slab held still, so by the reduced mass the stretch of a bond to one of its atoms is too low, by up to about half where that atom is much the lighter. Reactants and products are each at their lowest found, and apart, from runs that aren't among those timed here. Atoms count as bonded within 1.22 times the sum of their covalent radii plus 0.1 Å, and hollows of different stacking aren't told apart.", "search": "The learned potential PET-MAD began 18 scans and 40 guesses with the bonds half made, and refined the lowest, which it also tried at 24 other places. Another learned potential climbed from 32 copies of the lowest tops. DFT tried 2 of the lowest paths, and a lower one may exist. Moves between sites and conformers are taken to be faster than the step. One calculator jumped between all these structures, which is the likely cause of any warning on its trajectory's energy.", "known_errors": ["Against 15 barriers of small molecules on Ru, Rh, Ir and NiAl, derived from measurements (three are those of functionals that match molecular beams, one of them RPBE), the mean absolute error was 0.41 eV (46% of the mean size) in rev-vdW-DF2, 0.50 (55%) in r²SCAN+rVV10, 0.35 (39%) in optB88-vdW and 0.16 (18%) in RPBE. On average rev-vdW-DF2 put the 7 from the gas 0.56 eV (77%) too low, the 5 splittings on the surface 0.29 eV (31%) too low and the 3 recombinations 0.28 eV (22%) too high. In rev-vdW-DF2, 29 differences between them of over 0.2 eV (0.87 on average) were 58% off, and 86% had the right sign. So rev-vdW-DF2 missed our pass mark (0.2 eV and 25%, with differences under 50% off and 85% right in sign). RPBE met it. Trends between faces are barely tested. No measured case had a halogen, a precursor or a large ligand, or was on Mo or a silicide.", "A random 162 steps were searched again on PET-MAD alone, about three times as hard and from another seed. In rev-vdW-DF2 its top was over 0.1 eV lower (about 14% of a typical barrier) in 24, and that much higher in 11. Only 10 of the lower ones were converged saddles that lead to the products, and those were at most 0.5 eV lower.", "As a test of the program alone, VASP made r²SCAN+rVV10 single points on the same structures for 1099 steps of smaller fragments without spin. Its barriers differed from our DFT code's by a mean 0.004 eV (0.6% of their mean size), and by at most 0.03."], "outcome": "The top is a saddle that was converged on DFT's forces, with a negative curvature along its mode. DFT relaxations from its two sides gave the structures before and after it. Those could stop at 0.05 eV/Å, so either may be a shelf and no true minimum.", "top_above_the_reactants_eV": {"rev-vdW-DF2": 1.11, "r²SCAN+rVV10": 1.1, "optB88-vdW": 1.28, "RPBE": 1.53, "range": "0.43 eV, 34% of their mean size (0.18 eV without RPBE)"}, "reaction_energy_eV": {"rev-vdW-DF2": 0.12, "r²SCAN+rVV10": 0.03, "optB88-vdW": 0.17, "RPBE": 0.37, "range": "0.34 eV, 197% of their mean size (0.14 eV without RPBE)", "signs": "too near zero to tell"}, "rates": {"about": "By transition-state theory, at kT/h over the highest in free energy of the top and the two sides, with no tunnelling, diffusion or count of equivalent paths. Where two fragments meet, a constant is per site, and is to be multiplied by both coverages. The adsorbate's atoms vibrate harmonically on a rigid slab, with imaginary modes and those under 50 cm⁻¹ raised to that, which understates the entropy of what is loosely bound.", "°C": [200, 300, 400], "forward": {"rev-vdW-DF2_zero_point_change_to_the_top_eV": -0.17, "rev-vdW-DF2_prefactor_over_the_top_at_300_°C_per_s": "1.1e+12", "log10_rate_constant_per_s": {"rev-vdW-DF2": [2.0, 3.7, 5.0], "r²SCAN+rVV10": [2.1, 3.8, 5.1], "optB88-vdW": [0.2, 2.3, 3.7], "RPBE": [-2.5, 0.0, 1.9], "range": [4.6, 3.8, 3.2], "range_without_RPBE": [1.9, 1.5, 1.4]}}, "backward": {"rev-vdW-DF2_zero_point_change_to_the_top_eV": -0.15, "rev-vdW-DF2_prefactor_over_the_top_at_300_°C_per_s": "2.2e+12", "log10_rate_constant_per_s": {"rev-vdW-DF2": [3.4, 5.0, 6.1], "r²SCAN+rVV10": [2.5, 4.3, 5.5], "optB88-vdW": [2.2, 4.0, 5.2], "RPBE": [1.5, 3.4, 4.8], "range": [1.9, 1.6, 1.3], "range_without_RPBE": [1.2, 1.0, 0.9]}}}, "in_rev-vdW-DF2": {"apart": {"CH3CO*": "C to 2 Ru; O to 2 Ru", "O*": "O to 2 Ru", "CH2CO*": "C to 1 Ru; C to 2 Ru; O to 2 Ru", "OH*": "O to 2 Ru"}, "along_the_path": {"before": {"eV_against_the_top_on_the_structures_mesh": -1.05, "parting_C1–H3_Å": 1.13, "forming_H3–O7_Å": 2.52, "bonded": "C to 1 Ru; H to 1 Ru; C to 3 Ru; O to 2 Ru (×2)"}, "top": {"eV_against_the_top_on_the_structures_mesh": 0.0, "parting_C1–H3_Å": 1.45, "forming_H3–O7_Å": 1.31, "bonded": "C to 1 Ru; C to 3 Ru; O to 2 Ru (×2)"}, "after": {"eV_against_the_top_on_the_structures_mesh": -0.82, "parting_C1–H3_Å": 2.77, "forming_H3–O7_Å": 0.98, "bonded": "C to 1 Ru; C to 3 Ru; O to 2 Ru (×2)"}}, "at_the_top": {"bonds_to_the_slab_Å": {"C1–Ru(s)": [2.25], "C5–Ru(s)": [2.14, 2.14, 2.41], "O6–Ru(s)": [2.09, 2.09], "O7–Ru(s)": [2.0, 2.0]}, "own_bonds_Å": {"C1–H2": 1.1, "C1–H4": 1.1, "C1–C5": 1.52, "C5–O6": 1.4}, "bader_charge_e": -1.52, "bader_charges_e": {"C1": -0.28, "H2": 0.04, "H3": 0.38, "H4": 0.04, "C5": 0.18, "O6": -0.97, "O7": -0.93}, "work_function_eV": {"clean": 4.87, "with_it": 4.97}, "d_band_centre_of_the_bonded_atoms_when_clean_eV": -1.42, "largest_move_of_a_slab_atom_Å": 0.1, "wavenumbers_cm-1": "1592i 167 226 282 311 321 357 365 430 519 616 635 795 905 961 1018 1174 1329 1364 2904 2972", "structure_Å": "C1 0.00 0.00 1.23; H2 0.15 -0.90 1.86; H3 -1.44 -0.16 1.23; H4 -0.05 0.91 1.86; C5 1.16 0.13 0.26; O6 2.37 0.26 0.96; O7 -2.73 -0.30 1.44; Ru(s) -1.00 -0.11 -0.79; Ru(s) 1.38 -1.22 -1.39; Ru(s) 1.09 1.48 -1.39; Ru(s) 3.68 -0.98 -0.11; Ru(s) 3.39 1.73 -0.11; Ru(s) -2.92 -1.73 0.05; Ru(s) -3.22 1.06 0.05"}}, "run_times": ["a search for a fragment's poses with the learned potential PET-MAD (86 atoms): 494 s on 16 vCPUs (AMD EPYC).", "a search for a step's saddles with the learned potential PET-MAD (87 atoms): 862 s on 16 vCPUs (Intel Xeon).", "rev-vdW-DF2 search for a saddle and its ends in our DFT code, with the learned potential PET-MAD choosing the steps (87 atoms): 648 s on 16 vCPUs (AMD EPYC).", "rev-vdW-DF2 relaxation of a slab in our DFT code (80 atoms): 45 s on 16 vCPUs (AMD EPYC).", "rev-vdW-DF2 single point on a slab in our DFT code, with a search for lower electronic states, 3 runs (80 to 87 atoms): 31 to 1,398 s each on 16 vCPUs (AMD EPYC, Intel Xeon).", "r²SCAN+rVV10 single point on a slab in our DFT code, with a search for lower electronic states, 2 runs (80 to 87 atoms): 170 to 355 s each on 16 vCPUs (AMD EPYC).", "optB88-vdW single point on a slab in our DFT code, with a search for lower electronic states, 2 runs (80 to 87 atoms): 45 to 82 s each on 16 vCPUs (AMD EPYC).", "RPBE single point on a slab in our DFT code, with a search for lower electronic states, 2 runs (80 to 87 atoms): 39 to 131 s each on 16 vCPUs (AMD EPYC, Intel Xeon).", "searches for saddles and their ends with a learned potential, and not DFT (87 atoms): 26 s on one shared H100.", "rev-vdW-DF2 force constants of an adsorbate by finite differences in our DFT code, 2 runs (87 atoms): 785 to 823 s each on 16 vCPUs (Intel Xeon)."]}